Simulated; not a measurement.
{"formula": "Ta5Ni4As4", "space_group": "I4/m", "property": "optical response and colour of a metal", "method": {"name": "r²SCAN", "program": "dft", "known_error": "In our tests on 21 metals, its reflectance near 633 nm missed the measured one by 4 percentage points in the median, but by 19 to 28 in copper, TiN and AuAl₂, and in an earlier test by 38 in VN."}, "notes": ["The spectrum is that of independent particles, without local fields or spin–orbit coupling. The free electrons' damping isn't calculated, but taken as 0.1 eV. The transitions between bands are smeared by 0.1 eV, and their lifetimes, which would smooth peaks and dips, are left out.", "A reflectance is a flat surface's at normal incidence, and the colour is that of its mirror reflection in daylight. They and ε are means over polarisations. The film is free-standing and has that mean ε, and the sunlight is AM1.5G. The sphere is far smaller than the wavelength, and a value for a range is a mean over photon energy.", "The lowest plasmon is taken as the first energy at which ε₁ rises through zero with an ε₂ under 2, or under 5 if that zero is sharp. The strongest peak of energy loss can lie far higher. Over 8 eV ε₁ often grazes zero, so the plasmon can be many eV wide, and another zero could have counted. Its energy hasn't been tested against measurement."], "structure": {"cell": {"a": 10.121, "c": 3.641}, "sites": [["Ta", "2a", 0, 0, 0], ["Ta", "8h", 0.3059, 0.3704, 0], ["Ni", "8h", 0.1086, 0.5851, 0], ["As", "8h", 0.0573, 0.2588, 0]], "relaxed_in": "r²SCAN", "starting_structure": "a guess, made by putting other elements into another crystal's structure, and relaxing or resizing it with learned potentials"}, "values": {"unscreened_plasma_energy_of_free_electrons_eV": 2.41, "least_unscreened_plasma_energy_over_polarisations_eV": 2.34, "polarisation_of_plasmon_and_onset": "none, as they are those of the mean ε", "lowest_plasmon_eV": 21.94, "interband_onset_eV": null, "reflectance_percent": {"450 nm": 50, "550 nm": 51, "633 nm": 52, "650 nm": 52}, "permittivity_at_633_nm": {"ε1": 5.2, "ε2": 22}, "interband_ε2": {"0.5 eV": 56, "0.75 eV": 48, "1 eV": 39, "1.25 eV": 33, "1.5 eV": 29, "2 eV": 22, "3 eV": 16, "5 eV": 11}, "colour_CIELAB": {"L*": 77, "a*": 0, "b*": 2, "C*": 2}, "sunlight_absorbed_by_an_opaque_piece_percent": 45, "daylight_through_a_10_nm_film_percent": 22, "width_of_hyperbolic_range_eV": 0.0, "absorption_of_a_small_sphere_in_water_um2_per_um3": {"400 to 700 nm": 12, "700 to 1350 nm": 4.4}, "mean_interband_ε2_from_800_to_2500_nm": 40}, "ground_state": {"method": "r²SCAN", "program": "dft", "energy_above_hull_meV_per_atom": 50, "magnetic_order": "none"}, "notes_on_the_results": {"notes": ["The free electrons' plasma energy is 2.41 eV (2.3 across c and 2.6 along c). The mean ε₁ first rises through zero at 0.31 eV, but with an ε₂ of 86 that is too damped to count as a plasmon. The lowest zero that is sharp, or has little loss, is the plasmon at 21.94 eV.", "The mean ε₂ of the transitions between bands is already over 1 at 0.3 eV, the lowest energy that is looked at, so no onset is given. A clear window, in which it stays under 1 just above the plasmon, is looked for only where the plasmon lies under 5 eV.", "The absorption of a small sphere of it in water has no strong, clear peak between 0.5 and 5 eV, but rises to 45 μm² per μm³ by 5 eV. The sphere's plasmon needs ε₁ near −3.5 and a small ε₂.", "From 4.89 eV to 5.27 eV, ε₁ is negative for one polarisation and positive for another, and that is the widest of several such stretches. But to count as hyperbolic it has to be larger in size than ε₂ in both, and no such range is 0.05 eV wide. Within that stretch it comes nearest at 5.10 eV, where ε is 0.94 + 10i across c and −0.98 + 11i along c."]}, "run_times": {"this_property": ["r²SCAN single point with independent-particle optics (13 atoms, 324 k-points, 162-point k-mesh for the optics, 202 bands, k·p interpolation between the k-points): 2.6 min on 4 vCPUs (Intel Xeon)."]}}